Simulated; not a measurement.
{"formula": "LiBaSb", "space_group": "P6_3/mmc", "property": "surface energy and band edges", "of": {"face": "(0 0 0 1)", "termination": "half a plane of Ba, with LiSb at 2.28 Å beneath it as cut"}, "method": {"name": "r²SCAN+rVV10 on a slab, with HSE06 for the band edges that are marked so", "program": "dft", "known_error": "In our tests on ten faces, ionisation energies were on average 0.4 eV off in HSE06 and 0.8 in r²SCAN, and up to 1.1 and 1.7 too low (MgO), and seven faces' affinities 0.3 and 0.4 eV off on average, and up to 0.9 and 1.2; the surface energy is untested."}, "notes": ["The band edges are the crystal's own, and leave out the face's states in the gap.", "The cut leaves half of one plane on each side, and a face that ends in a whole plane can have very different values.", "The cut breaks 14.4 Ba–Sb (3.63 Å) bonds per nm², besides 14.4 Li–Ba (3.63 Å) contacts, for the two new faces together.", "The slab is bare and stoichiometric. A learned potential (PET-OMat) chose its cut and starting positions, from which r²SCAN+rVV10 relaxed it, with its middle held. A reconstruction may have been missed.", "The remaining notes are on the crystal's structure and ground state.", "Without spin–orbit coupling, a narrow gap in r²SCAN+rVV10 of a compound of Sb, Te, Hg or Tl can be too wide as well as too narrow.", "With spin–orbit coupling a gap in r²SCAN+rVV10 is usually too narrow, so it needn't be nearer the real one than the gap without."], "caution": "Some of these results are doubtful; see the notes after them.", "structure": {"cell": {"a": 4.905, "c": 9.107}, "sites": [["Li", "2c", "1/3", "2/3", 0.25], ["Ba", "2a", 0, 0, 0], ["Sb", "2d", "1/3", "2/3", 0.75]], "relaxed_in": "r²SCAN+rVV10", "starting_structure": "a measured one from the Crystallography Open Database", "slab": {"atoms": 36, "thickness_A": 27.3, "surface_cell": {"a": 4.9, "b": 8.5, "gamma": 90.0}}}, "values": {"surface_energy_J_per_m2": 0.77, "ionisation_energy_eV": 1.67, "electron_affinity_eV": 0.63, "ionisation_energy_hse06_eV": 1.73, "electron_affinity_hse06_eV": 0.47, "gap_at_face_eV": 0.63, "empty_surface_states_below_conduction_bottom_eV": 0.41, "tensile_surface_stress_averaged_over_directions_N_per_m": 0.0, "outer_atoms_move_out_from_slab_middle_A": {"Ba": -0.4}}, "ground_state": {"method": "r²SCAN+rVV10", "program": "dft", "energy_above_hull_meV_per_atom": 0, "magnetic_order": "none"}, "notes_on_the_results": {"notes": ["The ionisation energy lies outside the usual range, so it may be wrong.", "The lowest of the face's empty states lies only 1.04 eV under the vacuum level, and so may reach well outside the face.", "The values leave out spin–orbit coupling, which takes the crystal's gap from 1.04 to 0.85 eV, and can move both band edges."]}, "run_times": {"this_property": ["The learned potential PET-OMat, first guess at the structure, which DFT may not use (6 atoms): 8 s on 4 vCPUs (Intel Xeon).", "The learned potential PET-OMat, screening and relaxations of candidate slabs, 3 runs (at most 128 atoms): from 29 s (1 face) to 8.2 min (13 faces) on 16 vCPUs (AMD EPYC), summing to 10 min.", "r²SCAN+rVV10 relaxation in a fixed cell (30 atoms, 8 k-points, cell with vacuum, 5 steps): 6.8 min on 4 vCPUs (AMD EPYC 7R43).", "r²SCAN+rVV10 relaxation in a fixed cell, 5 runs (cell with vacuum): from 37 s (24 atoms, 8 k-points, 5 steps) to 47 s (36 atoms, 15 k-points, 6 steps) on 16 vCPUs, summing to 3.5 min.", "r²SCAN+rVV10 single point, 7 runs: from 10 s (6 atoms, 80 k-points) to 46 s (30 atoms, 10 k-points, cell with vacuum) on 4 vCPUs, summing to 3.0 min.", "r²SCAN+rVV10 single point, 5 runs (cell with vacuum): from 10 s (24 atoms, 15 k-points) to 44 s (36 atoms, 24 k-points) on 16 vCPUs, summing to 2.1 min.", "r²SCAN+rVV10 single point with band energies, 3 runs (cell with vacuum): from 32 s (36 atoms, 15 k-points, bands at 18 k-points) to 57 s (36 atoms, 24 k-points, bands at 22 k-points) on 16 vCPUs, summing to 2.4 min.", "r²SCAN+rVV10 single point with band energies, 2 runs (6 atoms, bands at 1 k-point): 4 s (108 k-points) and 4 s (75 k-points) on 4 vCPUs.", "HSE06 single point, 4 runs: from 22 s (6 atoms, 108 k-points) to 82 s (24 atoms, 8 k-points, cell with vacuum) on 16 vCPUs, summing to 3.5 min.", "Together these used 6.4 vCPU-hours.", "These runs were for 3 cuts of its faces together."]}}